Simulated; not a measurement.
{"title": "On fluorinated rutile SnO₂(110), with 9.3 F per nm², Hacac hands one acac to one Sn atom, and leaves with one of the surface's halogen atoms", "sort": "barrier of a ligand exchange", "process": "A model of a step in thermal atomic layer etching. Materials and reagents are varied systematically, so this pair needn't be a known or workable etch.", "equation": "F* + Hacac → acac* + HF", "notation": "A star marks what is bound to the surface. Each gas is the one written molecule, though some would condense or form dimers, as those of Al and Ga do strongly. acac is acetylacetonate.", "surface": "fluorinated rutile SnO₂(110), with 9.3 F per nm². The reacting atom is one of the top Sn atoms, chosen for its bonds to F. It starts with 5 O and 1 F as neighbours, of which 1 F is terminal. Only paths that hand the ligand to that atom were searched.", "series": [{"series": "On fluorides and fluorinated surfaces, Hacac hands one acac to a metal atom, and leaves with one of the surface's halogen atoms", "what_changes": "the surface", "here": "fluorinated rutile SnO₂(110), with 9.3 F per nm²"}, {"series": "On fluorinated rutile SnO₂(110), with 9.3 F per nm², a reagent hands one acac to one Sn atom, and leaves with one of the surface's halogen atoms", "what_changes": "the reagent", "here": "Hacac"}, {"series": "On fluorinated rutile SnO₂(110), with 9.3 F per nm², HL hands one L to one Sn atom, and leaves with one of the surface's halogen atoms", "what_changes": "the ligand L", "here": "acac"}], "method": {"slab": "The slab was cut from the bulk crystal, with 4 trilayers, of which the lowest 2 are held. Some of the top layer's O were each exchanged for two F, at places that were sought with the learned potential PET-MAD and ranked in r²SCAN+rVV10. Its back has the same ending, which is held too. For this record DFT relaxed all but the 78 held atoms of the slab's 156 (Sn₄₈O₈₄F₂₄), in a periodic cell of 11.71 by 11.71 Å at 70° (1.29 nm²) that is 32.5 Å high.", "dft": "Plane-wave PAW DFT, with a cutoff of 570 eV (around which the plane waves fade out), the Γ point alone, Gaussian smearing of 0.02 eV and a dipole correction. Each gas is one molecule in a box, at the same cutoff. Structures were converged on r²SCAN+rVV10's own forces, to 0.03 eV/Å unless a doubt says otherwise, by our optimiser, in which a learned potential only chooses the next point. Each energy is then a single point with a search for lower electronic states, magnetic ones included. The values in HSE06-D3(BJ), rev-vdW-DF2 and RPBE are such single points on r²SCAN+rVV10's structures, and not those methods' own minima or saddles. RPBE has no dispersion term, so can put a state that dispersion binds, as it does a large adsorbed molecule, far too high.", "search": "Paths were searched with the potential PET-MAD (PET-MAD-S 1.6, learned from r²SCAN without spin), with D3(BJ) added. From 30 choices of reacting atoms it relaxed 336 poses with the bonds half made, tried to climb from 48 of them to saddles, and drove the bonds from 30 other starts, and found 32 paths, repeats included. The choices were of these sorts: H goes to a terminal F of the same Sn atom; H goes to a terminal F that isn't bonded to that Sn atom; H goes to a bridging F that isn't bonded to that Sn atom. 5 of the lowest paths were then tried in the DFT run that was kept. A path, or another reaction altogether, may exist. Where a path's products lie above its saddle, it was ranked mostly by their energy in the potential. DFT relaxed the adsorbed complex from a given start, which came from a separate calculation of this gas's adsorption anywhere on this face.", "warnings": "The optimiser's points go through the program's interface for dynamics, which can warn of a trajectory's energy whenever the search jumps to an unrelated structure. A real change of electronic state at a given structure shows against its single point, and is then listed as a doubt."}, "known_errors": ["This sort missed our check against the temperatures at which chlorosilanes begin to exchange Cl for F on fluoride powders, which tests only an order. Over 14 cases, the path's highest point over the free reagent in r²SCAN+rVV10 put 16 of 22 like pairs (73%) in the measured order, where the mark was 75% and chance gives 50%. No other reagent or sort of surface was tested. Si(CH₃)₄, which doesn't react, lay above SiCl₄ on 5 of the 5 fluorides that have both values, where the mark was 5 of 6. No single step's measured barrier was found.", "A search with twice the effort and another seed led DFT to a highest saddle or a product over 0.1 eV lower in 8 of 28 repeated cases (by up to 1.19 eV), and to another sort of outcome in 3. On bare oxides alone, it found a lower one in 4 of 7. A finer k-mesh changed 14 cases' energies by 0.003 eV on average (0.4% of their mean size), and by at most 0.01.", "Molecules and crystals passed our check of the changes between like cases, against measured or tabulated enthalpies, which include the vibrations that these energies lack. r²SCAN+rVV10's mean errors, with their shares of the enthalpies' mean size, were 0.17 eV (5%) for 19 sublimations of halides, 0.10 eV (9%) for 13 gaseous dimers and adducts, 0.31 eV (33%) for 9 gas reactions that each exchange two to four F for Cl (half of it from InF₃ alone) and 0.33 eV (35%) for 4 reactions that form gaseous acetylacetonates. In the first two groups its values mostly lie above the enthalpies. On r²SCAN+rVV10's structures the four shares were 4, 8, 50 and 52% in HSE06-D3(BJ); 11, 10, 39 and 46% in rev-vdW-DF2; 43, 42, 41 and 53% in RPBE; 4, 5, 35 and 24% in ωB97M-V.", "Energies are electronic ones, extrapolated to no smearing, with no zero-point, thermal or entropy terms and no spin–orbit coupling. They hold for this slab and coverage, and the slab's size wasn't varied for this case.", "No deeper bound state was searched for in this case."], "doubts": ["Binding on this face changes with the number of layers. On the bare slab, split water is bound about 0.1 eV (6%) more weakly than with five or six.", "Some of these results are doubtful; see the notes after them."], "reacting_bonds": {"where_the_product's_search_began": "H goes to a terminal F of the same Sn atom", "bonds_to_form": ["O164–Sn139", "H157–F151"], "bonds_to_break": ["H157–O164"], "bonds_free_to_break_or_stay": ["F151–Sn139"]}, "outcome": "No path for this step was found, so the barrier is unknown. The search ended thus: “The search hadn't ended after 540 DFT calculations.” The product is the lowest that a separate search with the potential found, relaxed by DFT.", "values": [{"quantity": "barrier", "definition": "No path was found.", "eV": null}, {"quantity": "adsorption energy", "definition": "The energy of the adsorbed complex less that of the reactants apart. It's negative where the gas binds, before it reacts.", "eV": {"r²SCAN+rVV10": -1.02, "HSE06-D3(BJ)": -0.85, "rev-vdW-DF2": -0.76, "RPBE": 0.3}, "agreement": "The slab's 3 methods with dispersion agree on the sign, and span 0.26 eV, or 25% of r²SCAN+rVV10's value. RPBE, without dispersion, has the opposite sign to r²SCAN+rVV10."}, {"quantity": "reaction energy", "definition": "The energy of the products apart less that of the reactants apart. It's negative where the step releases energy.", "eV": {"r²SCAN+rVV10": 0.43, "HSE06-D3(BJ)": 0.62, "rev-vdW-DF2": 0.22, "RPBE": 0.86}, "agreement": "The slab's 3 methods with dispersion agree on the sign, and span 0.40 eV, or 93% of r²SCAN+rVV10's value. RPBE, without dispersion, has the same sign as r²SCAN+rVV10."}, {"quantity": "reaction energy once the surface has settled", "definition": "The same equation's energy, with the surface after in the lowest form that a separate search found for the ligand on that atom. It was relaxed by DFT, at a cutoff of 570 eV throughout, and no path to it was calculated. This record's doubts don't cover that form.", "eV": {"r²SCAN+rVV10": 0.04, "rev-vdW-DF2": 0.17, "HSE06-D3(BJ)": 0.05}}], "notes": ["DFT also converged a saddle of a proposed path, at +0.07 eV from the reactants apart, which isn't on the path that is given."], "states": {"about": "All of these are r²SCAN+rVV10's, unless a key names another method. An atom's number is its place in the cell, and a bonded neighbour is any atom within about 1.3 times the sum of the covalent radii, which at a saddle can be a mere contact. Energies count from the surface before the step, with any arriving gas far away. Stiff vibrations are the harmonic ones above 1300 cm⁻¹, of the atoms around the reacting bonds alone. Atoms' moments are Hirshfeld's. A slab's gap and edges are those of the whole thin slab at its k-points, surface states and underside included, so they aren't the material's own. Where a molecule has no bound empty level, its LUMO is a state of its box. The dipole is the whole cell's, and is positive where its positive end is on top.", "in_order": [{"state": "the surface before the step", "is": "a minimum", "lengths_Å": {"F151–Sn139": 1.9}, "bonded_neighbours_Å": {"Sn139": "F151 1.90, O109 2.09, O123 2.09, O131 2.09, O127 2.09, O121 2.09", "F151": "Sn139 1.90"}, "bader_charges_e": {"Sn139": 2.65, "F151": -0.7}, "gap_eV": {"r²SCAN+rVV10": 2.17, "HSE06-D3(BJ)": 3.29}, "band_edges_from_the_vacuum_eV": {"r²SCAN+rVV10": {"highest_filled": -9.93, "lowest_empty": -7.76}, "HSE06-D3(BJ)": {"highest_filled": -10.93, "lowest_empty": -7.64}}, "dipole_e_Å": -0.01}, {"state": "the arriving gas", "is": "a molecule of C₅H₈O₂", "lengths_Å": {"H157–O164": 1.03}, "stiff_vibrations_per_cm": [1368, 1594, 2596], "bonded_neighbours_Å": {"H157": "O164 1.03", "O164": "H157 1.03, C162 1.31"}, "bader_charges_e": {"H157": 0.64, "O164": -1.2}, "homo_lumo_gap_eV": {"r²SCAN+rVV10": 4.08, "HSE06-D3(BJ)": 4.96}}, {"state": "the adsorbed complex", "is": "a minimum off the path, the lowest that was found with the gas whole, which may lie at another site", "energy_eV": -1.02, "lengths_Å": {"H157–O164": 0.98, "O158–Sn133": 2.23, "C159–Sn133": 3.19}, "stiff_vibrations_per_cm": [1398, 1460, 3555], "bonded_neighbours_Å": {"Sn133": "O123 2.03, O128 2.05, O115 2.16, O117 2.17, O158 2.23, F150 2.15, F145 2.15", "H157": "O164 0.98", "O158": "C159 1.28, Sn133 2.23", "C159": "O158 1.28, C161 1.41, C160 1.48", "O164": "H157 0.98, C162 1.30"}, "bader_charges_e": {"Sn133": 2.65, "H157": 0.66, "O158": -1.19, "C159": 0.81, "sum over the atoms from the gas": 0.2}, "gap_eV": {"r²SCAN+rVV10": 0.63, "HSE06-D3(BJ)": 1.25}, "dipole_e_Å": 1.29, "other_bonds_since_the_reactants": "Sn133–O158 formed"}, {"state": "the surface after the step", "is": "a minimum", "lengths_Å": {"O164–Sn139": 2.01}, "stiff_vibrations_per_cm": [1364], "bonded_neighbours_Å": {"Sn139": "O164 2.01, O127 2.08, O109 2.08, O131 2.08, O123 2.08, O121 2.08", "O164": "C162 1.30, Sn139 2.01"}, "bader_charges_e": {"Sn139": 2.62, "O164": -1.23}, "moments_muB": {"cell": -0.06, "Sn139": 0.01}, "gap_eV": {"r²SCAN+rVV10": 0.05, "HSE06-D3(BJ)": 0.13}, "band_edges_from_the_vacuum_eV": {"HSE06-D3(BJ)": {"highest_filled": -6.3, "lowest_empty": -6.18}}, "dipole_e_Å": 1.35}, {"state": "the leaving gas", "is": "a molecule of HF", "lengths_Å": {"H157–F151": 0.92}, "stiff_vibrations_per_cm": [4093], "bonded_neighbours_Å": {"F151": "H157 0.92", "H157": "F151 0.92"}, "bader_charges_e": {"F151": -0.72, "H157": 0.72}, "homo_lumo_gap_eV": {"r²SCAN+rVV10": 9.74, "HSE06-D3(BJ)": 10.74}}]}, "structures": {"about": "Positions in Å of the reacting groups and the atoms that hold them, with the vacuum along +z. The minima and saddles are r²SCAN+rVV10's. The slab is periodic in its plane, so two bonded atoms may be printed a cell apart.", "the surface before the step": "O109 7.16 0.92 16.07; O121 9.24 0.74 18.04; O123 6.62 -1.09 18.04; O127 5.08 1.10 18.04; O131 7.70 2.94 18.04; Sn139 7.16 0.92 18.15; F151 7.16 0.92 20.05", "the surface after the step": "O109 7.17 0.91 16.08; O121 9.22 0.73 18.14; O123 6.63 -1.08 18.15; O127 5.08 1.11 18.04; O131 7.70 2.94 18.05; Sn139 7.15 0.93 18.16; O158 7.18 3.68 21.10; C159 7.59 3.12 22.11; C160 8.18 4.00 23.20; C161 7.58 1.71 22.32; C162 7.30 0.81 21.32; C163 7.34 -0.65 21.58; O164 6.96 1.25 20.14; H165 7.75 4.99 23.15; H166 9.25 4.06 22.99; H167 8.04 3.55 24.18; H168 7.86 1.33 23.29; H169 6.46 -1.13 21.14; H170 7.38 -0.86 22.65; H171 8.24 -1.08 21.12"}, "notes_on_the_results": {"doubts": ["In the surface after the step the gap has closed, or nearly, so electrons have probably moved in a way that this functional and cell describe poorly.", "The given product leaves the surface 0.39 eV above its lowest form, so its reaction energy, and any rise to its products, overstate what the exchange has to cost."]}, "run_times": ["search for a molecule's low forms with the learned potential OrbMol-v2, 2 runs (2 to 15 atoms): 16 to 105 s each on 8 vCPUs (AMD EPYC).", "search for the step's paths with the learned potential PET-MAD and D3(BJ), 2 runs (171 atoms): 4,584 to 11,252 s each on 16 vCPUs (AMD EPYC, Intel Xeon).", "r²SCAN+rVV10 relaxation, with the learned potential PET-MAD choosing the steps, 26 runs (156 to 171 atoms): 44 to 1,046 s each on 16 vCPUs (AMD EPYC, Intel Xeon, Intel Xeon 6975P-C).", "r²SCAN+rVV10 single point, with a search for lower electronic states, 26 runs (156 to 171 atoms): 92 to 1,376 s each on 16 vCPUs (AMD EPYC, AMD EPYC 9755, Intel Xeon, Intel Xeon 6975P-C).", "r²SCAN+rVV10 relaxation of a molecule in the DFT code, with the learned potential PET-MAD choosing the steps, 3 runs (2 to 15 atoms): 15 to 33 s each on 8 vCPUs (AMD EPYC, Intel Xeon).", "r²SCAN+rVV10 single point of a molecule in the DFT code, with a search for lower electronic states, 5 runs (2 to 15 atoms): 14 to 48 s each on 8 vCPUs (AMD EPYC, Intel Xeon).", "r²SCAN+rVV10 search for saddles and their ends in the DFT code, with the learned potential PET-MAD choosing the steps, 2 runs (171 atoms): 14,910 to 17,417 s each on 16 vCPUs (AMD EPYC, Intel Xeon).", "search for the lowest product with the learned potential PET-MAD and D3(BJ) (171 atoms): 1,027 s on 16 vCPUs (AMD EPYC).", "rev-vdW-DF2 single point of a molecule in the DFT code, with a search for lower electronic states, 4 runs (2 to 15 atoms): 14 to 31 s each on 8 vCPUs (AMD EPYC).", "RPBE single point of a molecule in the DFT code, with a search for lower electronic states, 4 runs (2 to 15 atoms): 8 to 18 s each on 8 vCPUs (AMD EPYC).", "HSE06-D3(BJ) single point of a molecule in the DFT code, with a search for lower electronic states, 3 runs (2 to 15 atoms): 13 to 35 s each on 8 vCPUs (AMD EPYC).", "rev-vdW-DF2 single point, with a search for lower electronic states, 9 runs (156 to 171 atoms): 50 to 386 s each on 16 vCPUs (AMD EPYC, AMD EPYC 9755, Intel Xeon).", "RPBE single point, with a search for lower electronic states, 9 runs (156 to 171 atoms): 79 to 624 s each on 16 vCPUs (AMD EPYC, AMD EPYC 9755, Intel Xeon, Intel Xeon 6975P-C).", "HSE06-D3(BJ) single point, with a search for lower electronic states, 7 runs (156 to 171 atoms): 17 to 48 s each on one H100.", "r²SCAN+rVV10 force constants by finite differences in the DFT code, 7 runs (156 to 171 atoms): 1,243 to 3,692 s each on 16 vCPUs (AMD EPYC 9755, Intel Xeon).", "r²SCAN+rVV10 force constants by finite differences in the DFT code, 2 runs (2 to 15 atoms): 41 to 133 s each on 8 vCPUs (AMD EPYC).", "HSE06-D3(BJ) single point, with a search for lower electronic states, 2 runs (156 to 169 atoms): 15 to 27 s each on one H200.", "ωB97M-V single point, with a search for lower electronic states (156 atoms): 35 s on one H200.", "search for low forms with the learned potential PET-MAD and D3(BJ) (169 atoms): 1,697 s on 16 vCPUs (AMD EPYC).", "r²SCAN+rVV10 relaxation of a molecule in the DFT code, with the learned potential OrbMol-v2 choosing the steps, 2 runs (2 to 15 atoms): 12 to 28 s each on 16 vCPUs (AMD EPYC).", "HSE06-D3(BJ) single point of a molecule in the DFT code, with a search for lower electronic states (15 atoms): 13 s on one H200.", "ωB97M-V single point of a molecule in the DFT code, with a search for lower electronic states (15 atoms): 21 s on one H200.", "ωB97M-V single point of a molecule in the DFT code, with a search for lower electronic states (2 atoms): 66 s on 8 vCPUs (AMD EPYC)."]}